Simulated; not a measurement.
{"formula": "Li3Ce2MnS6", "space_group": "C2/m", "property": "plasma frequency and Fermi velocity", "method": {"name": "r²SCAN", "program": "The DFT code and BoltzTraP2 26.3.1", "known_error": "In our tests on 28 metals, its plasma frequencies missed the measured ones by 13% in the median and were mostly too high, most of all in the magnets Fe and FeSn, at 1.7 and 2.6 times the measured."}, "notes": ["BoltzTraP2 interpolated the bands from 1276 irreducible k-points. The sums over the Fermi surface are at 300 K, without spin–orbit coupling. The plasma frequency is Drude's, unscreened. All electrons are taken to have one mean free path λ, which isn't calculated. Correlations that make electrons heavier are left out.", "These are the figures of the magnetic order that is given, and can change much with that order.", "Where Ce's 4f states lie at the Fermi level, their correlation can make the real velocity and plasma frequency far lower.", "The remaining notes are on the crystal's structure and ground state.", "r²SCAN leaves the 4f electron of trivalent Ce at the Fermi level, which can make an insulator a metal. A partly filled 4f shell has several states in r²SCAN, and a calculation can end in one that is up to 0.1 eV per atom above the lowest.", "Without a U, r²SCAN can turn an insulating sulfide or selenide with moments into a metal, as r²SCAN did GaV₄S₈ in our tests, though most such metals had no gap in HSE06 either.", "r²SCAN can give a metal moments that are too large, or that the real one lacks, and can choose the wrong order."], "caution": "Some of these results are doubtful; see the notes after them.", "structure": {"cell": {"a": 6.769, "b": 11.734, "c": 6.546, "beta": 109.82}, "sites": [["Li", "2a", 0, 0, 0], ["Li", "4g", 0, 0.3434, 0], ["Ce", "4h", 0, 0.1676, 0.5], ["Mn", "2d", 0, 0.5, 0.5], ["S", "4i", 0.2605, 0, 0.7479], ["S", "8j", 0.2425, 0.3401, 0.7497]], "relaxed_in": "r²SCAN", "starting_structure": "a calculated one from the Alexandria database"}, "values": {"plasma_frequency_eV": 0.2, "rms_fermi_velocity_1e5_m_per_s": 0.17, "resistivity_times_mean_free_path_1e-16_ohm_m2": 210, "lowest_plasma_frequency_eV": 0.08, "highest_plasma_frequency_eV": 0.25, "resistivity_times_mean_free_path_along_best_axis_1e-16_ohm_m2": 139, "resistivity_times_mean_free_path_along_worst_axis_1e-16_ohm_m2": null, "spin_polarisation_of_current_percent": 100}, "ground_state": {"method": "r²SCAN", "program": "dft", "energy_above_hull_meV_per_atom": 36, "magnetic_order": "ferromagnetic", "kind_of_order_is_decided_in_this_method": false}, "notes_on_the_results": {"notes": ["The plasma frequency is 0.25 eV along a, 0.23 along b and 0.08 normal to the ab plane, with a root mean square of 0.20.", "The resistivity times λ is 139 × 10⁻¹⁶ Ω m² along a, 157 along b and 1300 normal to the ab plane, with a harmonic mean of 210. A product of over 999 isn't given as a value, since it is only rough, and the k-mesh's noise can make it far too low.", "The mean plasma frequency is 0.20 eV for the majority spin and 0.00 eV for the minority spin, which add in squares. In these sums the two spins have 1.11 and 0.00 states per eV and atom. With one relaxation time, the current's spin polarisation is 100%, in favour of the majority spin.", "A plasma frequency under 0.2 eV may be mostly the k-mesh's noise.", "The remaining notes are on the crystal's structure and ground state.", "The magnetic order is undecided, since an order that lay near or below parallel spins in rougher runs has no final run on this structure.", "The ground state's Fermi level lies less than 0.1 eV above a gap of about 0.4 eV, with 1 electron between them for every 12 atoms, and less than 0.1 eV below a gap of about 0.6 eV, with 1 hole between them for every 12 atoms."]}, "run_times": {"this_property": ["r²SCAN single point with band energies, 6 runs (12 atoms, 392 k-points, spin-polarised): from 53 s (bands at 320 k-points) to 2.0 min (bands at 452 k-points) on 16 vCPUs (Intel Xeon), summing to 7.8 min.", "BoltzTraP2, band interpolation and Boltzmann transport, 3 runs (12 atoms, 3 bands): from 2 s (172 irreducible k-points) to 8 s (1,276 irreducible k-points) on 4 vCPUs, summing to 12 s.", "Together these used 2.1 vCPU-hours."]}}